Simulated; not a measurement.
{"formula": "Sc4MgPd3", "space_group": "P4/mmm", "property": "Bader charges", "method": {"name": "r²SCAN, with Bader's analysis of the density", "program": "our DFT code", "known_error": "In our tests on over 100 crystals, our DFT code's and VASP's mean charges of an element differed by 0.01 e in the median, and by about 0.3 e at most, in perchlorates, where our DFT code's match a calculation with all the electrons."}, "notes": ["Sites are numbered by element in the order of the structure's list, and are given only where an element's atoms differ by 0.05 e or more.", "A Bader charge is not an oxidation state: in a salt it's usually smaller, and in an alloy it also counts how the atoms share the space.", "Our own script averages the atoms' charges, and gives any maximum of the density on a bond between two like atoms of a non-metal or metalloid to those atoms.", "Electrons between the atoms, as in an electride, count as an atom's unless the density has a maximum there."], "values": {"mean_charges_e": {"Sc": 1.48, "Mg": 1.08, "Pd": -2.34}, "charges_of_unlike_sites_e": {"Pd1": -2.45, "Pd2": -2.96, "Pd3": -1.61}, "mean_basin_volumes_Å3": {"Sc": 12.0, "Mg": 9.2, "Pd": 31.0}}, "structure": {"cell": {"a": 4.717, "c": 6.748}, "sites": [["Sc", "4i", 0, 0.5, 0.2613], ["Mg", "1a", 0, 0, 0], ["Pd", "1b", 0, 0, 0.5], ["Pd", "1c", 0.5, 0.5, 0], ["Pd", "1d", 0.5, 0.5, 0.5]], "relaxed_in": "r²SCAN", "starting_structure": "a calculated one from the Alexandria database"}, "ground_state": {"method": "r²SCAN", "program": "our DFT code", "energy_above_hull_meV_per_atom": 45, "magnetic_order": "none"}, "run_times": {"this_property": ["Our DFT code, r²SCAN single point with Bader charges (8 atoms, 576 k-points): 26 s on 4 vCPUs (AMD EPYC)."]}}